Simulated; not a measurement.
{"material": "HfO2 with Ti on 12.5% of the cation sites, as a (111) film at 0% biaxial strain", "wanted": "its permittivity, stiffness and piezoelectric constants", "series": ["HfO2 with n Ti on cation sites, in a cell of 32 formula units, as a (111) film at 0% strain: the number n changes", "Fluorite oxides with 4 Ti on cation sites, in a cell of 32 formula units, as a (111) film at 0% strain: the host changes", "HfO2 with 4 X on cation sites, in a cell of 32 formula units, as a (111) film at 0% strain: the element X changes", "HfO2 with 4 Ti on cation sites, in a cell of 32 formula units, as a (111) film: the strain changes"], "method": "Plane-wave PAW DFT in our DFT code, at 0 K, in a neutral periodic cell of 32 formula units, Hf28Ti4O64, with a smooth cutoff centred at 570 eV (510 in HSE06). Structures were searched with the learned potential PET-MAD, and relaxed on the forces of r²SCAN+rVV10. The cations are in one fixed quasi-random arrangement. The search for the tetragonal phase leans against forms in which Hf and Zr lose their eighth bond, so such a form can lie lower. The film is a bulk cell with no surfaces, whose plane is held at this strain from the same composition's stress-free polar phase (positive is tensile). It can stretch and shear out of that plane. The other phases are clamped to that plane, each in the lowest of the orientations that fit it best. One that wasn't found may last in an orientation that fits less well. Values in r²SCAN, PBEsol and LDA are each relaxed again in that functional, on its own lattice. Gaps are between the last filled and the first empty level on four k-points that include Γ, after a search for lower electronic states, and HSE06's are on the r²SCAN+rVV10 structures. Optical permittivities and Born charges are by perturbation theory, on k-points that our DFT code refines. The ions' harmonic response, the stiffness and the Berry phases are by finite differences on the k-point (¼, ¼, ¼).", "definitions": "Permittivities are relative and at fixed strain, stiffnesses are at fixed field, and piezoelectric constants are the proper ones. All are those of one domain, with no part from moving walls, hopping defects or a change of phase. Axes 1, 2 and 3 are x, y and z, which lie along or near each cell's a, b and c. In the polar phase a is the long axis, and c points along the polarisation as counted from the fluorite structure. The tetragonal phase has a cell like the fluorite's, and its fourfold axis is that of its largest shift, which is usually a. d33f is along the normal of the film, with the plane across it clamped. A mean is a third of the trace. Stiffnesses are the slopes of the stress in the strained state, and C13 is that of σ3. The effective polar frequency is that at which one vibration with all the Born charges' strength would give the ions' part of the permittivity. The shifts are means along axis 3, for a field or a strain along it, and linearity is tested only there. Coordinations are Hoppe's effective ones.", "known_errors": ["Mean errors of r²SCAN+rVV10 against measurements at room temperature, with marks that were set beforehand: monoclinic and polar fluorites' static permittivity, 17% on 4 values (mark 25%); bulk yttria-stabilised zirconia's static permittivity, 21% on 4 values (mark 20%) and 44% on 1 change with doping, which misses; doped tetragonal and cubic films' static permittivity, 41% on 6 values (mark 25%), which misses; yttria-stabilised zirconia's optical permittivity, 9% on 1 value (mark 10%).", "For HfO2 and its alloys alone, the sizes were off by these amounts: static permittivity −31 to +145% (8 values).", "For ZrO2 and its alloys alone, the sizes were off by these amounts: static permittivity −11 to +27% (6 values); optical permittivity +9% (1 value).", "Laboratories differ by up to about half on these permittivities. Stiffnesses, piezoelectric constants, strained films and uncompensated vacancies weren't checked against measurements.", "Against denser k-meshes, in one or two doped cells, the semilocal permittivities, stiffnesses and e33 moved by 0.2% at most, and the shears' e by under 2%, but the one k-point splits tetragonal HfO2's two equal principal values by up to 6%.", "In 16 polar cells VASP, along our DFT code's patterns of shifts, differed on average by 2.9% in the ions' part of ε33, 3.7% in e33 and 0.6% in C33.", "In 3 doped hafnias, the standard deviation between two or three quasi-random arrangements was 0 to 2% in the monoclinic phase's mean static permittivity, 1 to 5% in the polar one's, 18 to 39% in the tetragonal one's and 7 to 43% in e33.", "In 5 doped zirconias, the standard deviation between two or three quasi-random arrangements was 0 to 1% in the monoclinic phase's mean static permittivity, 1 to 10% in the polar one's, 2 to 7% in the tetragonal one's and 3 to 32% in e33."], "doubts": ["Some of these results are doubtful; see the notes after them."], "phases": {"polar orthorhombic (Pca2₁)": {"mean_static_permittivity": {"r²SCAN+rVV10": 25.2, "r²SCAN": 26.9, "PBEsol": 26.8, "LDA": 24.4}, "static_permittivity_normal_to_the_film": {"r²SCAN+rVV10": 24.9, "r²SCAN": 25.9, "PBEsol": 26.4, "LDA": 24.5}, "static_permittivity_11_22_33": {"r²SCAN+rVV10": [21.9, 27.4, 26.4], "r²SCAN": [22.4, 29.3, 29.1], "PBEsol": [23.5, 29.6, 27.3], "LDA": [22.0, 27.3, 24.0]}, "mean_optical_permittivity": {"r²SCAN+rVV10": 5.01, "r²SCAN": 4.97, "PBEsol": 5.45, "LDA": 5.48}, "e33_C_per_m2": {"r²SCAN+rVV10": -1.88, "r²SCAN": -2.15, "PBEsol": -1.79, "LDA": -1.6}, "e31_C_per_m2": {"r²SCAN+rVV10": -3.01, "r²SCAN": -4.05, "PBEsol": -2.89, "LDA": -1.9}, "e32_C_per_m2": {"r²SCAN+rVV10": -2.12, "r²SCAN": -2.5, "PBEsol": -2.03, "LDA": -1.66}, "e15_C_per_m2": {"r²SCAN+rVV10": -0.52, "r²SCAN": -0.64, "PBEsol": -0.52, "LDA": -0.34}, "e24_C_per_m2": {"r²SCAN+rVV10": 0.68, "r²SCAN": 0.57, "PBEsol": 0.73, "LDA": 0.81}, "d33f_pm_per_V": {"r²SCAN+rVV10": -2.86, "r²SCAN": -4.26, "PBEsol": -2.75, "LDA": -1.49}, "C11_C22_C33_GPa": {"r²SCAN+rVV10": [335, 401, 390], "r²SCAN": [259, 386, 381], "PBEsol": [323, 382, 372], "LDA": [402, 411, 396]}, "C23_C13_C12_GPa": {"r²SCAN+rVV10": [120, 82, 122], "r²SCAN": [109, 51, 88], "PBEsol": [117, 84, 120], "LDA": [135, 119, 158]}, "C44_C55_C66_GPa": {"r²SCAN+rVV10": [93, 87, 134], "r²SCAN": [89, 74, 125], "PBEsol": [85, 80, 126], "LDA": [91, 95, 139]}, "gap_eV": {"r²SCAN+rVV10": 3.31, "r²SCAN": 3.31, "PBEsol": 2.93, "LDA": 2.95, "HSE06": 4.59}, "lattice_constants_A": {"r²SCAN+rVV10": [5.216, 4.973, 5.015], "r²SCAN": [5.244, 4.983, 5.033], "PBEsol": [5.212, 4.972, 5.013], "LDA": [5.159, 4.933, 4.966]}, "what_explains_them_in_r²SCAN+rVV10": {"volume_per_cation_site_A3": 32.52, "density_g_per_cm3": 9.914, "by_element": {"Ti": {"coordination": 6.1, "bond_A": 2.021, "bader_charge_e": 2.36, "mean_born_charge_e": 5.23, "shift_against_O_pm_per_MV_per_cm": 1.13, "shift_against_O_pm_per_percent_of_strain": -1.5}, "Hf": {"coordination": 6.8, "bond_A": 2.126, "bader_charge_e": 2.73, "mean_born_charge_e": 5.26, "shift_against_O_pm_per_MV_per_cm": 0.79, "shift_against_O_pm_per_percent_of_strain": -1.2}, "O": {"coordination": 3.4, "bond_A": 2.109, "bader_charge_e": -1.34, "mean_born_charge_e": -2.63}}, "mean_stress_in_the_plane_GPa": -0.2, "anions'_mean_polar_shift_A": 0.281, "effective_polar_frequency_per_cm": 292, "ions'_part_of_the_permittivity_33": {"linear": 21.5, "between fields of ±1 MV/cm": 21.5}, "with_the_ions_clamped": {"e33_C_per_m2": 0.65, "C33_GPa": 456}, "ions'_part_of_e33_C_per_m2": {"linear": -2.53, "between strains of ±0.5%": -2.53}}}, "tetragonal (P4₂/nmc)": {"orientation": "It has its fourfold axis at about 55° to the film's normal.", "mean_static_permittivity": {"r²SCAN+rVV10": 31.0, "r²SCAN": 31.7, "PBEsol": 32.5, "LDA": 31.9}, "static_permittivity_normal_to_the_film": {"r²SCAN+rVV10": 30.6, "r²SCAN": 31.4, "PBEsol": 32.4, "LDA": 31.1}, "static_permittivity's_principal_values": {"r²SCAN+rVV10": [18.6, 35.9, 38.4], "r²SCAN": [18.7, 37.1, 39.2], "PBEsol": [20.0, 37.8, 39.8], "LDA": [19.8, 36.4, 39.5]}, "mean_optical_permittivity": {"r²SCAN+rVV10": 4.88, "r²SCAN": 4.85, "PBEsol": 5.31, "LDA": 5.35}, "gap_eV": {"r²SCAN+rVV10": 3.66, "r²SCAN": 3.68, "PBEsol": 3.26, "LDA": 3.24, "HSE06": 4.98}, "lattice_constants_A": {"r²SCAN+rVV10": [5.057, 5.027, 5.211], "r²SCAN": [5.072, 5.039, 5.237], "PBEsol": [5.056, 5.027, 5.209], "LDA": [5.013, 4.985, 5.149]}, "share_of_Hf_and_Zr_with_eight_bonds_of_those_that_vacancies_allow": {"r²SCAN+rVV10": 0.43, "r²SCAN": 0.36, "PBEsol": 0.32, "LDA": 0.39}, "what_explains_them_in_r²SCAN+rVV10": {"angles_deg": [87.3, 89.6, 91.2], "volume_per_cation_site_A3": 33.07, "density_g_per_cm3": 9.749, "by_element": {"Ti": {"coordination": 4.7, "bond_A": 1.906, "bader_charge_e": 2.34, "mean_born_charge_e": 5.18, "shift_against_O_pm_per_MV_per_cm": 0.58}, "Hf": {"coordination": 6.5, "bond_A": 2.124, "bader_charge_e": 2.74, "mean_born_charge_e": 5.26, "shift_against_O_pm_per_MV_per_cm": 0.54}, "O": {"coordination": 3.1, "bond_A": 2.093, "bader_charge_e": -1.34, "mean_born_charge_e": -2.63}}, "mean_stress_in_the_plane_GPa": 0.2, "anions'_mean_tetragonal_shift_along_a_b_c_A": [0.01, 0.02, 0.34], "effective_polar_frequency_per_cm": 255, "ions'_part_of_the_permittivity_33": {"linear": 14.1, "between fields of ±1 MV/cm": 14.1}}}, "monoclinic (P2₁/c)": {"orientation": "It has its long axis (when stress-free) at about 55° to the film's normal, its twofold axis at about 55° to the film's normal and the normal within its acute angle.", "mean_static_permittivity": {"r²SCAN+rVV10": 28.4, "r²SCAN": 29.6, "PBEsol": 29.5, "LDA": 27.7}, "static_permittivity_normal_to_the_film": {"r²SCAN+rVV10": 24.7, "r²SCAN": 25.6, "PBEsol": 26.2, "LDA": 25.0}, "static_permittivity's_principal_values": {"r²SCAN+rVV10": [16.8, 27.7, 40.7], "r²SCAN": [17.3, 29.0, 42.6], "PBEsol": [17.8, 28.8, 41.9], "LDA": [16.9, 26.8, 39.6]}, "mean_optical_permittivity": {"r²SCAN+rVV10": 4.78, "r²SCAN": 4.76, "PBEsol": 5.2, "LDA": 5.23}, "gap_eV": {"r²SCAN+rVV10": 3.51, "r²SCAN": 3.49, "PBEsol": 3.1, "LDA": 3.12, "HSE06": 4.8}, "lattice_constants_A": {"r²SCAN+rVV10": [5.013, 5.124, 5.367], "r²SCAN": [5.026, 5.137, 5.388], "PBEsol": [5.016, 5.121, 5.366], "LDA": [4.977, 5.08, 5.311]}, "what_explains_them_in_r²SCAN+rVV10": {"angles_deg": [84.7, 88.3, 90.6], "volume_per_cation_site_A3": 34.3, "density_g_per_cm3": 9.401, "by_element": {"Ti": {"coordination": 5.4, "bond_A": 1.968, "bader_charge_e": 2.37, "mean_born_charge_e": 5.34, "shift_against_O_pm_per_MV_per_cm": 0.77}, "Hf": {"coordination": 6.2, "bond_A": 2.107, "bader_charge_e": 2.73, "mean_born_charge_e": 5.26, "shift_against_O_pm_per_MV_per_cm": 0.55}, "O": {"coordination": 3.1, "bond_A": 2.089, "bader_charge_e": -1.34, "mean_born_charge_e": -2.63}}, "mean_stress_in_the_plane_GPa": 1.7, "effective_polar_frequency_per_cm": 269, "ions'_part_of_the_permittivity_33": {"linear": 15.2, "between fields of ±1 MV/cm": 15.2}}}}, "r²SCAN+rVV10_structure_of_the_polar_phase": {"cell_A": [[10.433, -0.01, -0.003], [0.008, 9.945, -0.003], [0.008, -0.01, 10.03]], "fractional_positions": {"Ti": "0.9799 0.9951 0.9982; 0.7689 0.4919 0.7488; 0.4779 0.4958 0.4948; 0.5180 0.2583 0.2557", "Hf": "0.9830 0.9911 0.5006; 0.0155 0.7602 0.7529; 0.0163 0.7600 0.2481; 0.9815 0.4897 0.9970; 0.9842 0.4920 0.5024; 0.0146 0.2577 0.7495; 0.0150 0.2585 0.2508; 0.7658 0.9892 0.7510; 0.7660 0.9947 0.2470; 0.7362 0.7565 0.9989; 0.7349 0.7548 0.4982; 0.7648 0.4899 0.2523; 0.7309 0.2596 0.0028; 0.7327 0.2631 0.5037; 0.4866 0.9924 0.9980; 0.4859 0.9925 0.5004; 0.5145 0.7524 0.7474; 0.5167 0.7585 0.2494; 0.4842 0.4866 0.0054; 0.5195 0.2629 0.7508; 0.2665 0.9910 0.7516; 0.2662 0.9923 0.2469; 0.2333 0.7590 0.0013; 0.2339 0.7593 0.4986; 0.2681 0.4913 0.7491; 0.2670 0.4875 0.2513; 0.2342 0.2555 0.9986; 0.2370 0.2598 0.4993", "O": "0.8663 0.8532 0.8740; 0.8832 0.8532 0.6238; 0.8651 0.8548 0.3725; 0.8882 0.8599 0.1197; 0.9316 0.5863 0.8153; 0.8143 0.5867 0.5740; 0.9332 0.5903 0.3217; 0.8161 0.5883 0.0722; 0.8605 0.3578 0.8710; 0.8853 0.3560 0.6255; 0.8662 0.3547 0.3753; 0.8827 0.3517 0.1235; 0.9352 0.0864 0.8248; 0.8162 0.0908 0.5728; 0.9319 0.0903 0.3204; 0.8189 0.0862 0.0635; 0.6161 0.8860 0.8723; 0.6334 0.8888 0.6226; 0.6167 0.8980 0.3723; 0.6362 0.8931 0.1225; 0.6877 0.6477 0.8115; 0.5613 0.6492 0.5603; 0.6846 0.6615 0.3167; 0.5669 0.6589 0.0682; 0.6167 0.3937 0.8809; 0.6437 0.3965 0.6359; 0.6079 0.3956 0.3833; 0.6304 0.3936 0.1329; 0.6813 0.1551 0.8258; 0.5691 0.1601 0.5725; 0.6812 0.1680 0.3153; 0.5653 0.1604 0.0784; 0.3663 0.8527 0.8735; 0.3846 0.8526 0.6233; 0.3678 0.8604 0.3732; 0.3861 0.8549 0.1235; 0.4340 0.5871 0.8220; 0.3180 0.5873 0.5650; 0.4343 0.5889 0.3251; 0.3160 0.5865 0.0716; 0.3661 0.3529 0.8758; 0.3914 0.3615 0.6215; 0.3689 0.3561 0.3760; 0.3866 0.3472 0.1307; 0.4358 0.0889 0.8177; 0.3175 0.0892 0.5679; 0.4377 0.1019 0.3161; 0.3149 0.0848 0.0635; 0.1121 0.8991 0.8812; 0.1333 0.8957 0.6271; 0.1168 0.8963 0.3757; 0.1351 0.8932 0.1269; 0.1840 0.6618 0.8180; 0.0673 0.6616 0.5694; 0.1852 0.6612 0.3173; 0.0655 0.6580 0.0674; 0.1156 0.3940 0.8743; 0.1360 0.3944 0.6249; 0.1164 0.3953 0.3750; 0.1328 0.3887 0.1240; 0.1855 0.1625 0.8150; 0.0662 0.1612 0.5672; 0.1845 0.1620 0.3158; 0.0621 0.1478 0.0643"}}, "notes_on_the_results": {"doubts": ["In every method the tetragonal cell has distorted with the cell's own period, and only 32 to 43% of the Hf and Zr that could have eight bonds keep them. That can halve its permittivity.", "In r²SCAN+rVV10 and r²SCAN the monoclinic cell lies 27% of the way from the pure phase to the polar phase, so its permittivity can be far from an undistorted one's."]}, "run_times": ["one phase's search with PET-MAD, and its r²SCAN+rVV10 relaxations in our DFT code, 6 runs (96 atoms): 248 to 1,332 s each on 4 vCPUs (AMD EPYC).", "one phase's r²SCAN+rVV10 relaxations in our DFT code as a clamped film, with starts and steps from PET-MAD, 3 runs (96 atoms): 126 to 448 s each on 8 vCPUs (AMD EPYC, Intel Xeon).", "r²SCAN+rVV10 relaxations and responses to fields and strains, for 3 phases, in our DFT code (96 atoms): 8,630 s on 16 vCPUs (Intel Xeon).", "the phases relaxed again in r²SCAN, in our DFT code, with steps from PET-MAD (96 atoms): 183 s on 8 vCPUs (Intel Xeon).", "r²SCAN relaxations and responses to fields and strains, for 3 phases, in our DFT code (96 atoms): 4,143 s on 16 vCPUs (Intel Xeon).", "the phases relaxed again in PBEsol, in our DFT code, with steps from PET-MAD (96 atoms): 174 s on 8 vCPUs (Intel Xeon).", "PBEsol relaxations and responses to fields and strains, for 3 phases, in our DFT code (96 atoms): 2,241 s on 16 vCPUs (Intel Xeon).", "the phases relaxed again in LDA, in our DFT code, with steps from PET-MAD (96 atoms): 210 s on 8 vCPUs (Intel Xeon).", "LDA relaxations and responses to fields and strains, for 3 phases, in our DFT code (96 atoms): 3,441 s on 16 vCPUs (Intel Xeon).", "HSE06 single points in our DFT code, with a search for lower electronic states (96 atoms): 29 s on one H100."]}